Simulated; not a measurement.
{"formula": "HgIn8", "space_group": "I4/mmm", "property": "orbital make-up of the electronic states", "method": {"name": "r²SCAN, with Löwdin's projections of the states", "program": "our DFT code", "known_error": "In our tests on 61 crystals, our DFT code and VASP agreed within 0.05 eV on a centre and 1 point on a share nine times in ten, but another choice of orbitals often changes a share by 10 to 60% of itself, and typically moves a centre by 0.1 eV, or by 0.3 for an early metal's d and 0.7 for a metal's p."}, "notes": ["Our DFT code projects the states on free atoms' orbitals, made orthogonal by Löwdin's method, and our own script averages over energy, so counts and shares are approximate.", "A shell's centre is the mean energy of the middle 80% of its filled states, over all its element's atoms, and its marks are the means around their 10% and 90% points. Its count includes its share of the bonds, so a formally empty shell has one too.", "Energies are from the Fermi level, and states are counted down to −17 eV. A shell may have gaps between its marks, so its centre is a mean and needn't be a level. Weight in a distant band can pull a mark far out, and the centre too.", "Densities of states are of both spins, and are converged to about 5%, except beside narrow peaks and in dips. Those at the Fermi level are averaged over about 0.1 eV, so beside a steep edge they take in its tail.", "The rest of the states lies in shells that aren't named, such as most elements' outer s, or in no orbital, as between the atoms. Most metals' empty p shells aren't projected on, so their neighbours' counts and shares take in part of that weight.", "These states are calculated without spin–orbit coupling, which would split Hg 5d and In 5p."], "structure": {"cell": {"a": 9.761, "c": 4.89}, "sites": [["Hg", "2a", 0, 0, 0], ["In", "8h", 0.3348, 0.3348, 0], ["In", "8i", 0.3308, 0, 0]], "relaxed_in": "r²SCAN", "starting_structure": "a calculated one from the Alexandria database"}, "values": {"filled_shells": {"Hg 5d": {"electrons_per_atom": 9.9, "centre_eV": -7.45, "lower_mark_eV": -7.7, "upper_mark_eV": -6.9}, "In 5s": {"electrons_per_atom": 1.3, "centre_eV": -4.5, "lower_mark_eV": -8.4, "upper_mark_eV": -1.1}, "In 5p": {"electrons_per_atom": 1.8, "centre_eV": -3.61, "lower_mark_eV": -7.9, "upper_mark_eV": -0.5}}, "states_at_the_fermi_level_per_eV_per_atom": 0.43, "mean_states_per_eV_per_atom_in_ranges_from_the_fermi_level": {"−1.5 to 0 eV": 0.44, "−0.3 to 0 eV": 0.46, "0 to 0.3 eV": 0.37, "0 to 1.5 eV": 0.43}, "shares_at_the_fermi_level_percent": {"In 5p": 65, "In 5s": 27, "Hg 5d": 1, "the rest": 8}, "states_at_the_fermi_level_per_eV_per_atom_of_its_element": {"Hg 5d": 0.02, "In 5s": 0.13, "In 5p": 0.31}}, "ground_state": {"method": "r²SCAN", "program": "our DFT code", "energy_above_hull_meV_per_atom": 24, "magnetic_order": "none"}, "notes_on_the_results": {"notes": ["Within 1.5 eV of the Fermi level the density of states, per eV and atom and averaged over about 0.1 eV, is highest (0.51) at +0.75 eV. Within 1.5 eV of the Fermi level it is lowest (0.35) at the lower end of that range."]}, "run_times": {"this_property": ["Our DFT code, r²SCAN single point with density of states (9 atoms, 8×8×8 k-mesh, 15×15×15 k-mesh for the density of states): 22 s on 16 vCPUs (AMD EPYC)."]}}